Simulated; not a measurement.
{"formula": "Y2IrSn4", "space_group": "Amm2", "property": "Mössbauer parameters", "of": {"nucleus": "193Ir"}, "method": {"name": "r²SCAN", "program": "dft", "known_error": "These runs use's own PAW data, which differ from the ground state's."}, "notes": ["Spin–orbit coupling is left out, which can move the gradients at and beside Ir and Sn. In our tests it moved some heavy elements' by next to nothing, and Bi's in Bi₂Se₃ by over half."], "structure": {"cell": {"a": 4.47, "b": 4.467, "c": 17.446}, "sites": [["Y", "2a", 0, 0, 0], ["Y", "2b", 0.5, 0, 0.2153], ["Ir", "2a", 0, 0, 0.7916], ["Sn", "2a", 0, 0, 0.3696], ["Sn", "2a", 0, 0, 0.6459], ["Sn", "2b", 0.5, 0, 0.5381], ["Sn", "2b", 0.5, 0, 0.869]], "relaxed_in": "r²SCAN", "starting_structure": "a guess, made by putting other elements into a known structure and scaling its cell"}, "values": {"sites": {"Ir": {"isomer_shift_mm_per_s": -0.38, "quadrupole_splitting_mm_per_s": 0.71, "Vzz_1e21_V_per_m2": 4.34, "asymmetry": 0.65, "Vzz_axis": "along c (towards a neighbouring Sn)"}}}, "ground_state": {"method": "r²SCAN", "program": "dft", "energy_above_hull_meV_per_atom": 103, "magnetic_order": "none"}, "notes_on_the_results": {"notes": ["The parameters are for atoms at rest. Velocities are for the γ ray of 73 keV. The splitting has the sign of eQVzz, for the ground level's tabulated quadrupole moment Q of +751 mb (Stone, IAEA, INDC(NDS)-0833, 2021).", "By Löwdin's projections in the DFT code, Ir's d orbitals hold 8.26 electrons, and dxy + dx²−y² − (dxz + dyz)/2 − dz² is −0.01, with z along the axis of Vzz. These counts move charge from anions to cations, so they compare only between sites with like neighbours, and to about 0.03 electron. A positive imbalance makes Vzz more positive, but uneven p orbitals, which aren't counted, often outweigh it.", "The isomer shift is against Ir metal, from the density at the nucleus by a straight line that is fitted to the measured shifts of 7 sites. So few sites make the known error itself unsure, and five of them are complex ions, which we calculated in salts of our own choice."]}, "run_times": {"this_property": ["r²SCAN single point with electric field gradients (7 atoms, 2,400 k-points): 3.4 min on 4 vCPUs (Intel Xeon).", "r²SCAN single point with electric field gradients on a coarser k-mesh as a check (7 atoms, 1,050 k-points): 2.1 min on 4 vCPUs (Intel Xeon).", "r²SCAN single point (7 atoms, 540 k-points): 41 s on 4 vCPUs (AMD EPYC).", "Together these used 25 vCPU-minutes."]}}